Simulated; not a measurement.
{"formula": "C8H16LiNO", "space_group": "P-1", "property": "effective masses", "method": {"name": "r²SCAN+rVV10 without spin–orbit coupling or phonons, as the bare bands' conductivity masses, averaged over each edge's carriers at 300 K", "program": "The DFT code and BoltzTraP2 26.3.1"}, "notes": ["A carrier's mass is the harmonic mean over directions.", "The distance to the next band is the least at one k-point, among the states within 0.1 eV of the edge.", "Coordinates of k are in the reciprocal axes of the conventional cell.", "The remaining notes are on the crystal's structure and ground state.", "In a crystal of molecules, the gap in r²SCAN+rVV10 was typically 35 to 45% narrower than by G₀W₀ in our tests."], "caution": "Some of these results are doubtful; see the notes after them.", "values": {"electron_mass_mₑ": 2.2, "electron_masses_by_direction_mₑ": {"at 6° from b": 1.3, "at 11° from [101]": 1.9, "at 11° from [10−1]": 14}, "electron_density_of_states_mass_mₑ": 4.5, "effective_density_of_conduction_states_at_300_K_per_cm3": 2.4e+20, "conduction_bottom_at": "near k = (−0.2, 0.04, 0.22)", "distance_to_the_next_conduction_band_eV": 0.07, "hole_mass_mₑ": 5.6, "hole_masses_by_direction_mₑ": {"at 3° from the normal to the bc plane": 2.5, "at 11° from [011]": 8.1, "at 15° from [01−1]": 46}, "hole_density_of_states_mass_mₑ": 5.8, "effective_density_of_valence_states_at_300_K_per_cm3": 3.5e+20, "valence_top_at": "zone-boundary point k = (0, 0.5, −0.5)", "distance_to_the_next_valence_band_eV": 0.44}, "structure": {"cell": {"a": 7.174, "b": 7.961, "c": 8.539, "alpha": 107.5, "beta": 100.18, "gamma": 92.12}, "sites": [["Li", "2i", 0.0567, 0.3575, 0.4818], ["C", "2i", 0.1046, 0.3349, 0.8261], ["C", "2i", 0.1729, 0.1142, 0.1866], ["C", "2i", 0.2447, 0.6095, 0.5463], ["C", "2i", 0.2586, 0.1298, 0.6285], ["C", "2i", 0.3002, 0.0912, 0.4538], ["C", "2i", 0.3188, 0.6189, 0.7174], ["C", "2i", 0.3355, 0.7609, 0.8577], ["C", "2i", 0.3739, 0.4444, 0.7396], ["O", "2i", 0.144, 0.1394, 0.3529], ["N", "2i", 0.2077, 0.3111, 0.6893], ["H", "2i", 0.0261, 0.7544, 0.2159], ["H", "2i", 0.0677, 0.4711, 0.8645], ["H", "2i", 0.0512, 0.1618, 0.1224], ["H", "2i", 0.1375, 0.0403, 0.625], ["H", "2i", 0.1909, 0.3096, 0.9355], ["H", "2i", 0.1794, 0.9736, 0.1222], ["H", "2i", 0.2403, 0.7374, 0.5231], ["H", "2i", 0.306, 0.1875, 0.1881], ["H", "2i", 0.312, 0.5169, 0.4548], ["H", "2i", 0.3057, 0.8918, 0.8516], ["H", "2i", 0.3157, 0.9496, 0.4008], ["H", "2i", 0.3814, 0.1031, 0.7123], ["H", "2i", 0.3824, 0.7479, 0.9811], ["H", "2i", 0.4312, 0.1662, 0.4521], ["H", "2i", 0.4443, 0.4616, 0.8694], ["H", "2i", 0.4755, 0.3937, 0.6592]], "relaxed_in": "r²SCAN+rVV10", "starting_structure": "a measured one from the Crystallography Open Database"}, "ground_state": {"method": "r²SCAN+rVV10", "program": "dft", "energy_above_hull_meV_per_atom": 214, "magnetic_order": "none"}, "notes_on_the_results": {"notes": ["The remaining notes are on the crystal's structure and ground state.", "Its volume ends 7% smaller than in the measured structure from which it began. The calculation leaves out thermal and zero-point expansion."], "on_the_method": {"known_error": "We have no test on crystals of molecules or on bands as narrow as its holes', whose masses depend strongly on the functional, and whose real carriers often hop as small polarons."}}, "run_times": {"this_property": ["r²SCAN+rVV10 single point with band energies, 6 runs (54 atoms, 36 k-points): from 8 s (bands at 1 k-point) to 31 s (bands at 320 k-points) on 16 vCPUs (AMD EPYC), summing to 2.1 min.", "BoltzTraP2, band interpolation and Boltzmann transport (54 atoms, 4 bands, 580 irreducible k-points): 7 s on 4 vCPUs (AMD EPYC).", "Together these used 34 vCPU-minutes."]}}